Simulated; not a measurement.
{"series": "Core levels after adsorption of H2S and the thiols, RSH, on amorphous SiO₂ with 4.1 OH per nm²", "what_changes": "the group R", "about": "These values are gathered from the members' own records, and the series may have further members that aren't given here. A pair of members is compared in the methods that have both. The methods disagree on it if two put it in opposite orders, each by more than any stated margin, and it's otherwise too close to tell if one is within that margin. Signs are counted likewise. A percentage is null where the mean size is within the margin. Agreement between methods doesn't show that they're right.", "quantities": [{"quantity": "S 2p3/2 binding energy from the clean face's vacuum level, in eV", "methods_and_checks": ["Plane-wave PAW DFT in VASP 6.6.1, as the difference of total energies with and without a core hole, corrected on a surface for the hole's periodic images. Each functional takes the same structure, which r²SCAN+rVV10 in our DFT code relaxed, mostly from a learned potential's proposal. Each element's binding energies are tied to one measured line, so the functionals' agreement on their size shows little, and it's their changes between members that test them. The runs have a frozen core, and on our test molecules r²SCAN's 2p shifts of Al, Si, P and S were on average 6 to 7% larger than all-electron PySCF's, by up to 0.6 eV, and some metals' were off by as large a share or more. A small shift whose initial- and final-state parts nearly cancel can be off by a larger one. A member with unlike atoms of an element gives the sort that its note names. Unless the quantity names an element, that atom can be of another element from one member to the next, as the one that binds comes first. Outside metals each face has its own zero, its vacuum level, so a change of binding energy between faces includes that of their potentials, and spectra wouldn't show it as it stands. Members can differ in their site and coverage, and their own records have the known errors."], "members": [{"member": "EtSH", "note": "2p3/2 of S in EtSH (which has no bond to the surface), bonded to H and C; its sort is unchecked against measurements", "r²SCAN": 169.09, "HSE06": 169.11, "PBEsol": 169.09}, {"member": "BuSH", "note": "2p3/2 of S in BuSH (which has no bond to the surface), bonded to H and C; its sort is unchecked against measurements", "r²SCAN": 169.57, "HSE06": 169.59, "PBEsol": 169.58}, {"member": "HexSH", "note": "2p3/2 of S in HexSH (which has no bond to the surface), bonded to H and C; its sort is unchecked against measurements", "r²SCAN": 169.17, "HSE06": 169.2, "PBEsol": 169.16}, {"member": "PhSH", "note": "2p3/2 of S in PhSH (which has no bond to the surface), bonded to H and C; its sort is unchecked against measurements", "r²SCAN": 169.08, "HSE06": 169.11, "PBEsol": 169.08}], "agreement": {"margin": 0.1, "all methods": {"on_each_member's_sign": {"agree": 4, "disagree": 0}, "on_each_pair's_order": {"agree": 3, "disagree": 0, "too_close_to_tell": 3}}, "HSE06 against r²SCAN": {"on_each_member's_sign": {"agree": 4, "disagree": 0}, "on_each_pair's_order": {"agree": 3, "disagree": 0, "too_close_to_tell": 3}, "mean_difference": 0.025, "mean_absolute_difference_as_percent_of_the_mean_size": 0.0, "mean_absolute_difference_in_changes_between_members_as_percent_of_their_mean_size": 2.6}, "PBEsol against r²SCAN": {"on_each_member's_sign": {"agree": 4, "disagree": 0}, "on_each_pair's_order": {"agree": 3, "disagree": 0, "too_close_to_tell": 3}, "mean_difference": 0.0, "mean_absolute_difference_as_percent_of_the_mean_size": 0.0, "mean_absolute_difference_in_changes_between_members_as_percent_of_their_mean_size": 3.9}}}, {"quantity": "shift of the named atom's line from the free molecule's, in eV", "methods_and_checks": ["Plane-wave PAW DFT in VASP 6.6.1, as the difference of total energies with and without a core hole, corrected on a surface for the hole's periodic images. Each functional takes the same structure, which r²SCAN+rVV10 in our DFT code relaxed, mostly from a learned potential's proposal. Each element's binding energies are tied to one measured line, so the functionals' agreement on their size shows little, and it's their changes between members that test them. The runs have a frozen core, and on our test molecules r²SCAN's 2p shifts of Al, Si, P and S were on average 6 to 7% larger than all-electron PySCF's, by up to 0.6 eV, and some metals' were off by as large a share or more. A small shift whose initial- and final-state parts nearly cancel can be off by a larger one. A member with unlike atoms of an element gives the sort that its note names. Unless the quantity names an element, that atom can be of another element from one member to the next, as the one that binds comes first. Outside metals each face has its own zero, its vacuum level, so a change of binding energy between faces includes that of their potentials, and spectra wouldn't show it as it stands. Members can differ in their site and coverage, and their own records have the known errors."], "members": [{"member": "EtSH", "note": "2p3/2 of S in EtSH (which has no bond to the surface), bonded to H and C; counted from free EtSH's S bonded to H and C; its sort is unchecked against measurements", "r²SCAN": -0.08, "HSE06": -0.08, "PBEsol": -0.13}, {"member": "BuSH", "note": "2p3/2 of S in BuSH (which has no bond to the surface), bonded to H and C; counted from free BuSH's S bonded to H and C; its sort is unchecked against measurements", "r²SCAN": 0.52, "HSE06": 0.53, "PBEsol": 0.5}, {"member": "PhSH", "note": "2p3/2 of S in PhSH (which has no bond to the surface), bonded to H and C; counted from free PhSH's S bonded to H and C; its sort is unchecked against measurements", "r²SCAN": -0.32, "HSE06": -0.32, "PBEsol": -0.36}], "agreement": {"margin": 0.1, "all methods": {"on_each_member's_sign": {"agree": 2, "disagree": 0, "too_close_to_tell": 1}, "on_each_pair's_order": {"agree": 3, "disagree": 0}}, "HSE06 against r²SCAN": {"on_each_member's_sign": {"agree": 2, "disagree": 0, "too_close_to_tell": 1}, "on_each_pair's_order": {"agree": 3, "disagree": 0}, "mean_difference": 0.00333, "mean_absolute_difference_as_percent_of_the_mean_size": 1.1, "mean_absolute_difference_in_changes_between_members_as_percent_of_their_mean_size": 1.2}, "PBEsol against r²SCAN": {"on_each_member's_sign": {"agree": 2, "disagree": 0, "too_close_to_tell": 1}, "on_each_pair's_order": {"agree": 3, "disagree": 0}, "mean_difference": -0.0367, "mean_absolute_difference_as_percent_of_the_mean_size": 12.0, "mean_absolute_difference_in_changes_between_members_as_percent_of_their_mean_size": 3.6}}}, {"quantity": "C 1s binding energy from the clean face's vacuum level, in eV", "methods_and_checks": ["Plane-wave PAW DFT in VASP 6.6.1, as the difference of total energies with and without a core hole, corrected on a surface for the hole's periodic images. Each functional takes the same structure, which r²SCAN+rVV10 in our DFT code relaxed, mostly from a learned potential's proposal. Each element's binding energies are tied to one measured line, so the functionals' agreement on their size shows little, and it's their changes between members that test them. The runs have a frozen core, and on our test molecules r²SCAN's 2p shifts of Al, Si, P and S were on average 6 to 7% larger than all-electron PySCF's, by up to 0.6 eV, and some metals' were off by as large a share or more. A small shift whose initial- and final-state parts nearly cancel can be off by a larger one. A member with unlike atoms of an element gives the sort that its note names. Unless the quantity names an element, that atom can be of another element from one member to the next, as the one that binds comes first. Outside metals each face has its own zero, its vacuum level, so a change of binding energy between faces includes that of their potentials, and spectra wouldn't show it as it stands. Members can differ in their site and coverage, and their own records have the known errors."], "members": [{"member": "EtSH", "note": "1s of C in EtSH (which has no bond to the surface), bonded to 2 H, C and S; its sort is unchecked against measurements", "r²SCAN": 291.07, "HSE06": 291.08, "PBEsol": 291.05}, {"member": "BuSH", "note": "1s of C in BuSH (which has no bond to the surface), bonded to 2 H, C and S; its sort is unchecked against measurements", "r²SCAN": 291.31, "HSE06": 291.33, "PBEsol": 291.29}, {"member": "HexSH", "note": "1s of C in HexSH (which has no bond to the surface), bonded to 2 H, C and S; its sort is unchecked against measurements", "r²SCAN": 291.08, "HSE06": 291.11, "PBEsol": 291.06}, {"member": "PhSH", "note": "1s of C in PhSH (which has no bond to the surface), bonded to 2 C and S; its sort is unchecked against measurements", "r²SCAN": 290.6, "HSE06": 290.64, "PBEsol": 290.64}], "agreement": {"margin": 0.1, "all methods": {"on_each_member's_sign": {"agree": 4, "disagree": 0}, "on_each_pair's_order": {"agree": 5, "disagree": 0, "too_close_to_tell": 1}}, "HSE06 against r²SCAN": {"on_each_member's_sign": {"agree": 4, "disagree": 0}, "on_each_pair's_order": {"agree": 5, "disagree": 0, "too_close_to_tell": 1}, "mean_difference": 0.025, "mean_absolute_difference_as_percent_of_the_mean_size": 0.0, "mean_absolute_difference_in_changes_between_members_as_percent_of_their_mean_size": 4.7}, "PBEsol against r²SCAN": {"on_each_member's_sign": {"agree": 4, "disagree": 0}, "on_each_pair's_order": {"agree": 5, "disagree": 0, "too_close_to_tell": 1}, "mean_difference": -0.005, "mean_absolute_difference_as_percent_of_the_mean_size": 0.0, "mean_absolute_difference_in_changes_between_members_as_percent_of_their_mean_size": 8.4}}}]}